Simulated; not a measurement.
{"formula": "BaIn2Sb2", "space_group": "R-3m", "property": "electron–phonon coupling and superconductivity", "method": {"name": "An attempt at harmonic phonons and their coupling to the electrons by linear response in r²SCAN, without spin–orbit coupling", "program": "dft", "known_error": "In our tests on 39 superconductors it gave 0.3 to 5.5 times the measured transition temperature, and typically 1.3 times, on 20 its λ was typically 1.5 times the value inferred from experiment, and a few metals that hardly superconduct, or don't, got transitions of up to 12 K."}, "notes": ["The run wasn't on the structure given, but on the one to which it relaxes again in r²SCAN without dispersion forces.", "The remaining notes are on the crystal's structure and ground state.", "The ground state's two gaps alone don't show whether spin–orbit coupling has inverted the bands."], "caution": "Some of these results are doubtful; see the notes after them.", "structure": {"cell": {"a": 4.621, "c": 28.648}, "sites": [["Ba", "3a", 0, 0, 0], ["In", "6c", 0, 0, 0.4515], ["Sb", "6c", 0, 0, 0.255]], "relaxed_in": "r²SCAN+rVV10", "starting_structure": "a calculated one from the Open Quantum Materials Database"}, "values": {"electron_phonon_coupling_lambda": null, "superconducting_temperature_K": null}, "ground_state": {"method": "r²SCAN+rVV10", "program": "dft", "energy_above_hull_meV_per_atom": 0, "magnetic_order": "none"}, "notes_on_the_results": {"notes": ["With spin–orbit coupling the ground state has a gap, so the real crystal may be no metal, though it's calculated as one here.", "No value is given. On its mesh of k-points, and without spin–orbit coupling, r²SCAN gives it a gap of about 0.3 eV, so the linear response wasn't started. The crystal may be a semiconductor, or a semimetal whose small pockets that mesh misses.", "The remaining notes are on the crystal's structure and ground state.", "The ground state's bands, in r²SCAN+rVV10, touch or overlap only slightly, and that functional can close a real gap."]}, "run_times": {"this_property": ["r²SCAN single point (5 atoms, 50 k-points): 6 s on 4 vCPUs (Intel Xeon).", "r²SCAN relaxation, 2 runs (5 atoms): 12 s (100 k-points, 6 steps) and 14 s (256 k-points, 2 steps) on 4 vCPUs (Intel Xeon).", "Together these used 2.1 vCPU-minutes."]}}